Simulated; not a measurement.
{"formula": "Sr2EuV2O8", "space_group": "R-3m", "property": "magnetic ordering temperature, exchange couplings and magnons", "method": {"name": "r²SCAN+U (U = 5.4 eV on Eu) linear response, with a classical Monte Carlo", "program": "The DFT code and UppASD 6.0.2", "known_error": "It gave 0.5 to 2.9 times the measured one, and came within a quarter for none."}, "notes": ["These values belong to the calculated collinear order, which may well not be the real one, and another order would have others.", "The spins are turned slightly, with all the electrons free to relax, and the energy is mapped on E = −Σ J e·e over pairs of unit vectors, so a positive J favours parallel spins.", "The Curie–Weiss temperature is much rougher than an ordering temperature, and can have the wrong sign where couplings compete.", "A coupling's neighbours are the number of such pairs that an atom of its first site has, on average.", "With the same couplings, quantum spins S would have mean-field and Curie–Weiss temperatures (S + 1)/S times as large as these classical ones.", "The model leaves out the spins' dipolar energy, which matters where they order at a few kelvin.", "With a U the couplings and magnons may still be too strong. Classical spins order too low, which can hide that in the temperature.", "The remaining notes are on the crystal's structure and ground state.", "r²SCAN can make the volume of a compound of divalent Eu 5% too small.", "r²SCAN puts europium's filled 4f states too high, so the real gap may be much wider than r²SCAN's.", "r²SCAN can choose the wrong magnetic order, or give one to a crystal that really has none."], "caution": "Some of these results are doubtful; see the notes after them.", "structure": {"cell": {"a": 5.6, "c": 20.042}, "sites": [["Sr", "6c", 0, 0, 0.2013], ["Eu", "3a", 0, 0, 0], ["V", "6c", 0, 0, 0.4052], ["O", "6c", 0, 0, 0.3206], ["O", "18h", 0.1665, 0.8335, 0.1005]], "relaxed_in": "r²SCAN", "starting_structure": "a calculated one from the Open Quantum Materials Database"}, "values": {"curie_temperature_K": 0.5, "mean_field_temperature_K": 1.0, "curie_weiss_temperature_K": 1.0, "model_keeps_the_order": true, "magnon_bandwidth_meV": 0.11, "mean_spins_with_what_they_induce_μB": {"Eu": 7.0}, "chief_couplings": [{"pair": "Eu–Eu", "distance_Å": 5.6, "neighbours": 6, "J_meV": 0.04}]}, "ground_state": {"method": "r²SCAN", "program": "dft", "energy_above_hull_meV_per_atom": 16, "magnetic_order": "ferromagnetic", "kind_of_order_is_decided_in_this_method": false}, "notes_on_the_results": {"notes": ["Europium's couplings are weak, so they can be sensitive to the PAW data, to the U, and to the orbitals on which that acts, which here are orthogonalised pseudo-atomic ones.", "In this calculation it is an insulator.", "All of one atom's couplings add up to: Eu +0.27 meV. The model fades them out between 7 and 14 Å, and each sum is of the faded ones, though the chief couplings are given whole.", "In the model this order is stable against every small turn, so no spiral, canting or other order lies lower.", "In one direction its order has next to no stiffness, since its layers or chains are hardly coupled or since couplings cancel, and a lone layer or chain of such spins never quite orders. So the Monte Carlo's figure is only an estimate: the temperature at which the order spreads across the finite sample that was simulated, or across one of its layers. Whether and where the real crystal orders would depend on its anisotropy and on quantum fluctuations, which are left out.", "The magnons are from linear spin-wave theory without anisotropy, and some spins twist almost freely, at least in one direction, so no stiffness is given for the long waves.", "The response is on a k-mesh of 128 points, with a smearing of 0.05 eV.", "The remaining notes are on the crystal's structure and ground state.", "The magnetic order is undecided, since the lowest states are too close to rank with confidence.", "The gap depends on the order: in r²SCAN and on the same k-points, another state, with opposed spins and no net moment, has a gap that is 0.05 eV wider."]}, "run_times": {"this_property": ["r²SCAN+U single point (13 atoms, 108 k-points, spin-polarised, light settings): 14 s on 4 vCPUs (Intel Xeon).", "r²SCAN+U single point with exchange couplings (13 atoms, 128 k-points, spin-polarised): 3.9 min on 4 vCPUs (Intel Xeon).", "UppASD, classical Heisenberg Monte Carlo temperature scan with the model's ground state and spin waves (1 spin and 30 couplings per cell, supercells of some thousands of spins): 3.1 min on 2 vCPUs (AMD EPYC).", "Together these used 23 vCPU-minutes."]}}